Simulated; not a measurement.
{"formula": "AuV2O6", "space_group": "C2/c", "property": "band gap", "method": {"name": "HSE06, without phonons or spin–orbit coupling, but for the values that name the coupling", "program": "dft", "known_error": "We have no test on such magnets, and in our tests on 44 magnetic insulators of 3d metals HSE06 missed the measured gap by 0.7 eV on average."}, "notes": ["Whether the gap is direct is judged in the zone of the magnetic cell, which is twice as large as the crystal's primitive cell and folds its bands.", "That is with the moments along c, and is only an estimate, since a magnet's band edges may be other states in the two methods.", "The remaining notes are on the crystal's structure and ground state.", "r²SCAN+U can choose the wrong magnetic order, or give one to a crystal that really has none."], "caution": "The crystal's structure or ground state is in some doubt; see the notes after the results.", "values": {"band_gap_eV": 1.4, "gap_type": "direct", "least_direct_gap_eV": 1.4, "band_gap_with_spin_orbit_eV": 1.36, "sizes_of_the_largest_moments_within_atomic_spheres_μB": {"Au": 0.44}}, "structure": {"cell": {"a": 12.216, "b": 8.086, "c": 5.919, "beta": 117.43}, "sites": [["Au", "4e", 0, 0.1793, 0.25], ["V", "8f", 0.2246, 0.3964, 0.2287], ["O", "8f", 0.1248, 0.1444, 0.6274], ["O", "8f", 0.1531, 0.2121, 0.1857], ["O", "8f", 0.178, 0.4865, 0.923]], "relaxed_in": "r²SCAN+U (U = 1 eV on V)", "starting_structure": "a calculated one from the Alexandria database"}, "ground_state": {"method": "r²SCAN+U", "program": "dft", "energy_above_hull_meV_per_atom": 93, "band_gap_eV": 0.37, "band_gap_with_spin_orbit_eV": 0.32, "magnetic_order": "antiferromagnetic"}, "notes_on_the_results": {"notes": ["The gap with spin–orbit coupling is HSE06's, less the 0.04 eV that the coupling takes from the gap in r²SCAN+U on this structure.", "The coupling changes the ground state's gap by at most a third, and on average narrows its direct gaps by under a third of the least one, so the bands are taken not to be inverted by it.", "The remaining notes are on the crystal's structure and ground state.", "Another structure of this formula, one built by analogy with a form of CuV₂O₆, in space group P-1, lies 41 meV per atom below the crystal.", "The ground state's band edges weren't searched for again with spin–orbit coupling, so its gap with that may be too wide."]}, "run_times": {"this_property": ["HSE06 single point with band energies (36 atoms, 18 k-points, bands at 7 k-points, spin-polarised): 56 s on 32 vCPUs (Intel Xeon)."]}}